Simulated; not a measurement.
{"formula": "Y4CuO7", "space_group": "C2/m", "property": "orbital make-up of the electronic states", "method": {"name": "r²SCAN, with Löwdin's projections of the states", "program": "our DFT code", "known_error": "In our tests on 61 crystals, our DFT code and VASP agreed within 0.05 eV on a centre and 1 point on a share nine times in ten, but another choice of orbitals often changes a share by 10 to 60% of itself, and typically moves a centre by 0.1 eV, or by 0.3 for an early metal's d and 0.7 for a metal's p."}, "notes": ["Our DFT code projects the states on free atoms' orbitals, made orthogonal by Löwdin's method, and our own script averages over energy, so counts and shares are approximate.", "A shell's centre is the mean energy of the middle 80% of its filled states, over all its element's atoms, and its marks are the means around their 10% and 90% points. Its count includes its share of the bonds, so a formally empty shell has one too.", "What a shell has below the lowest energy that is counted, as in the 2s bands of N, O and F, is left out, so its count can be short.", "Energies are from the valence-band top, and states are counted down to −12 eV. A shell may have gaps between its marks, so its centre is a mean and needn't be a level. Weight in a distant band can pull a mark far out, and the centre too.", "The shares of the highest filled and the lowest empty state are means over any states that are degenerate with them. Those within 0.3 eV can differ, since a flatter band nearby can outweigh that state.", "The rest of the states lies in shells that aren't named, such as most elements' outer s, or in no orbital, as between the atoms. Most metals' empty p shells aren't projected on, so their neighbours' counts and shares take in part of that weight.", "The d shell of Y is wide enough to take in part of the neighbours' states, so its weight in the filled states can be too high.", "The remaining notes are on the crystal's structure and ground state.", "r²SCAN can choose the wrong magnetic order, or give one to a crystal that really has none."], "caution": "The crystal's structure or ground state is in some doubt; see the notes after the results.", "structure": {"cell": {"a": 12.511, "b": 3.842, "c": 8.905, "beta": 133.77}, "sites": [["Y", "4i", 0.2531, 0, 0.8446], ["Y", "4i", 0.4134, 0, 0.6044], ["Cu", "2a", 0, 0, 0], ["O", "2b", 0, 0.5, 0], ["O", "4i", 0.0899, 0, 0.8917], ["O", "4i", 0.2056, 0, 0.5575], ["O", "4i", 0.3664, 0, 0.3026]], "relaxed_in": "r²SCAN", "starting_structure": "a calculated one from the Alexandria database"}, "values": {"filled_shells": {"Y 4d": {"electrons_per_atom": 1.2, "centre_eV": -3.3, "lower_mark_eV": -4.7, "upper_mark_eV": -1.8}, "Cu 3d": {"electrons_per_atom": 9.2, "centre_eV": -2.89, "lower_mark_eV": -5.0, "upper_mark_eV": -1.2}, "O 2p": {"electrons_per_atom": 5.0, "centre_eV": -2.77, "lower_mark_eV": -4.7, "upper_mark_eV": -1.3}}, "shares_within_0.3_eV_of_the_valence_band_top_percent": {"O 2p": 56, "Cu 3d": 37, "Y 4d": 2, "the rest": 6}, "shares_within_0.3_eV_of_the_conduction_band_bottom_percent": {"Cu 3d": 51, "O 2p": 40, "Y 4d": 3, "the rest": 6}, "shares_of_the_highest_filled_state_percent": {"O 2p": 59, "Cu 3d": 35, "Y 4d": 2, "the rest": 4}, "shares_of_the_lowest_empty_state_percent": {"Cu 3d": 55, "O 2p": 38, "Y 4d": 3, "the rest": 5}}, "ground_state": {"method": "r²SCAN", "program": "our DFT code", "energy_above_hull_meV_per_atom": 59, "magnetic_order": "antiferromagnetic"}, "notes_on_the_results": {"notes": ["The remaining notes are on the crystal's structure and ground state.", "Without a U, the gap in r²SCAN of a compound with moments on an open d shell can be several times too narrow."]}, "run_times": {"this_property": ["Our DFT code, r²SCAN single point with density of states (24 atoms, 4×4×4 k-mesh, 648-point k-mesh for the density of states, spin-polarised): 97 s on 16 vCPUs (AMD EPYC)."]}}